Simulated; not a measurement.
{"formula": "CsNaPdAs2", "space_group": "Cmcm", "property": "electric field gradients and quadrupole couplings", "method": {"name": "r²SCAN+rVV10", "program": "dft", "known_error": "In our tests on 74 crystals, 83 quadrupole couplings of various elements lay typically 10% from the measured ones, and within 25% four times in five, though small ones can be far off."}, "notes": ["The gradients are for atoms at rest. Vzz is the tensor's principal value of largest size. A coupling is the size of eQVzz/h, for the isotope's tabulated quadrupole moment Q (Stone, IAEA, INDC(NDS)-0833, 2021)."], "caution": "Some of these results are doubtful; see the notes after them.", "values": {"sites": {"Cs": {"Vzz_1e21_V_per_m2": -6.45, "asymmetry": 0.43, "isotope": "133Cs", "quadrupole_coupling_size_MHz": 0.535, "highest_NQR_line_MHz": 0.112}, "Na": {"Vzz_1e21_V_per_m2": 0.48, "asymmetry": 0.98, "isotope": "23Na", "quadrupole_coupling_size_MHz": 1.21, "highest_NQR_line_MHz": 0.696}, "Pd": {"Vzz_1e21_V_per_m2": null}, "As": {"Vzz_1e21_V_per_m2": 14.0, "asymmetry": 0.23, "Vzz_axis": "at 16° to its shortest bond (to As)", "isotope": "75As", "quadrupole_coupling_size_MHz": 105, "highest_NQR_line_MHz": 53.0}}}, "structure": {"cell": {"a": 6.901, "b": 12.899, "c": 5.986}, "sites": [["Cs", "4c", 0, 0.4006, 0.25], ["Na", "4c", 0, 0.799, 0.25], ["Pd", "4a", 0, 0, 0], ["As", "8g", 0.1739, 0.125, 0.25]], "relaxed_in": "r²SCAN+rVV10", "starting_structure": "a calculated one, made by putting other elements into a structure from the Materials Project or the Crystallography Open Database and relaxing it with the learned potential PET-OMat"}, "ground_state": {"method": "r²SCAN+rVV10", "program": "dft", "energy_above_hull_meV_per_atom": 1, "magnetic_order": "none"}, "notes_on_the_results": {"notes": ["In 10²¹ V/m², Vzz comes out as +3.71 (asymmetry 0.44) at Pd. That isn't given as a value, since it's what is left of large parts that cancel, on which our codes have disagreed.", "By Löwdin's projections, As's p orbital along the axis of Vzz holds 1.03 electrons, and the two across it 1.33 each on average. These counts move charge from anions to cations, so they compare only between sites with like neighbours, and to about 0.03 electron. In our tests such counts followed large changes of a gradient, but not always those of about 10%.", "Where the asymmetry is near 1, Vzz's sign and axis say little.", "The remaining notes are on the crystal's structure and ground state.", "At its size, the gap in r²SCAN+rVV10 is typically 20 to 40% too narrow, by our tests, and can be under half the real one."]}, "run_times": {"this_property": ["r²SCAN+rVV10 single point with electric field gradients (10 atoms, 160 k-points): 24 s on 4 vCPUs (AMD EPYC).", "r²SCAN+rVV10 single point (10 atoms, 160 k-points): 22 s on 4 vCPUs (AMD EPYC).", "Together these used 3.1 vCPU-minutes."]}}